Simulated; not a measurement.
{"formula": "Tl3Mn2GeCl9", "space_group": "P-3m1", "property": "Bader charges", "method": {"name": "r²SCAN+U+rVV10 (U = 1.7 eV on Mn), with Bader's analysis of the density", "program": "our DFT code", "known_error": "In our tests on over 100 crystals, our DFT code's and VASP's mean charges of an element differed by 0.01 e in the median, and by about 0.3 e at most, in perchlorates, where our DFT code's match a calculation with all the electrons."}, "notes": ["A Bader charge is not an oxidation state: in a salt it's usually smaller, and in an alloy it also counts how the atoms share the space.", "Our own script averages the atoms' charges, and gives any maximum of the density on a bond between two like atoms of a non-metal or metalloid to those atoms.", "The values leave out spin–orbit coupling.", "The remaining notes are on the crystal's structure and ground state.", "In our tests on five chlorides and bromides, the gap in r²SCAN with a U was up to 1.5 eV too narrow.", "With spin–orbit coupling a gap in r²SCAN+U+rVV10 is usually too narrow, so it needn't be nearer the real one than the gap without.", "r²SCAN+U+rVV10 can choose the wrong magnetic order, or give one to a crystal that really has none."], "values": {"mean_charges_e": {"Tl": 0.81, "Mn": 1.46, "Ge": 1.22, "Cl": -0.73}, "mean_basin_volumes_Å3": {"Tl": 32.0, "Mn": 10.7, "Ge": 14.8, "Cl": 28.2}}, "structure": {"cell": {"a": 7.139, "c": 8.756}, "sites": [["Tl", "1a", 0, 0, 0], ["Tl", "2d", "1/3", "2/3", 0.3343], ["Mn", "2d", "1/3", "2/3", 0.8394], ["Ge", "1b", 0, 0, 0.5], ["Cl", "3e", 0.5, 0, 0], ["Cl", "6i", 0.1702, 0.8298, 0.6724]], "relaxed_in": "r²SCAN+U+rVV10 (U = 1.7 eV on Mn)", "starting_structure": "a calculated one from the Alexandria database"}, "ground_state": {"method": "r²SCAN+U+rVV10", "program": "our DFT code", "energy_above_hull_meV_per_atom": 40, "magnetic_order": "antiferromagnetic"}, "run_times": {"this_property": ["Our DFT code, r²SCAN+U+rVV10 single point with Bader charges (15 atoms, 135 k-points, spin-polarised): 49 s on 16 vCPUs (Intel Xeon)."]}}